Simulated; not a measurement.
{"formula": "YNi2Zn9", "space_group": "I4_1/amd", "property": "Bader charges", "method": {"name": "r²SCAN, with Bader's analysis of the density", "program": "our DFT code", "known_error": "In our tests on over 100 crystals, our DFT code's and VASP's mean charges of an element differed by 0.01 e in the median, and by about 0.3 e at most, in perchlorates, where our DFT code's match a calculation with all the electrons."}, "notes": ["Sites are numbered by element in the order of the structure's list, and are given only where an element's atoms differ by 0.05 e or more.", "A Bader charge is not an oxidation state: in a salt it's usually smaller, and in an alloy it also counts how the atoms share the space.", "Our own script averages the atoms' charges, and gives any maximum of the density on a bond between two like atoms of a non-metal or metalloid to those atoms.", "Electrons between the atoms, as in an electride, count as an atom's unless the density has a maximum there."], "values": {"mean_charges_e": {"Y": 1.7, "Ni": -0.47, "Zn": -0.08}, "charges_of_unlike_sites_e": {"Zn1": 0.12, "Zn2": -0.11}, "mean_basin_volumes_Å3": {"Y": 16.4, "Ni": 13.8, "Zn": 14.4}}, "structure": {"origin_choice": 2, "cell": {"a": 10.221, "c": 6.641}, "sites": [["Y", "4a", 0, 0.75, 0.125], ["Ni", "8d", 0, 0, 0.5], ["Zn", "4b", 0, 0.25, 0.375], ["Zn", "32i", 0.1217, 0.0462, 0.1856]], "relaxed_in": "r²SCAN", "starting_structure": "a calculated one from the Alexandria database"}, "ground_state": {"method": "r²SCAN", "program": "our DFT code", "energy_above_hull_meV_per_atom": 25, "magnetic_order": "none"}, "run_times": {"this_property": ["Our DFT code, r²SCAN single point with Bader charges (24 atoms, 256 k-points): 26 s on 16 vCPUs (AMD EPYC)."]}}